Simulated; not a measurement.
{"formula": "Ca3Y3MnS8", "space_group": "R-3m", "property": "orbital make-up of the electronic states", "method": {"name": "r²SCAN, with Löwdin's projections of the states", "program": "our DFT code", "known_error": "In our tests on 61 crystals, our DFT code and VASP agreed within 0.05 eV on a centre and 1 point on a share nine times in ten, but another choice of orbitals often changes a share by 10 to 60% of itself, and typically moves a centre by 0.1 eV, or by 0.3 for an early metal's d and 0.7 for a metal's p."}, "notes": ["Our DFT code projects the states on free atoms' orbitals, made orthogonal by Löwdin's method, and our own script averages over energy, so counts and shares are approximate.", "A shell's centre is the mean energy of the middle 80% of its filled states, over all its element's atoms, and its marks are the means around their 10% and 90% points. Its count includes its share of the bonds, so a formally empty shell has one too.", "Energies are from the Fermi level, and states are counted down to −12 eV, or −17 for Y 4d and S 3p. A shell may have gaps between its marks, so its centre is a mean and needn't be a level. Weight in a distant band can pull a mark far out, and the centre too.", "Densities of states are of both spins, and are converged to about 5%, except beside narrow peaks and in dips. Those at the Fermi level are averaged over about 0.1 eV, so beside a steep edge they take in its tail.", "The rest of the states lies in shells that aren't named, such as most elements' outer s, or in no orbital, as between the atoms. Most metals' empty p shells aren't projected on, so their neighbours' counts and shares take in part of that weight.", "The empty d shell of Ca is projected on for the shares, and not for the counts.", "The d shells of Ca and Y are wide enough to take in part of the neighbours' states, so their weight in the filled states and at the Fermi level can be too high.", "The remaining notes are on the crystal's structure and ground state.", "Without a U, r²SCAN can turn an insulating sulfide or selenide with moments into a metal, as r²SCAN did GaV₄S₈ in our tests, though most such metals had no gap in HSE06 either.", "r²SCAN can give a metal moments that are too large, or that the real one lacks, and can choose the wrong order."], "caution": "The crystal's structure or ground state is in some doubt; see the notes after the results.", "values": {"filled_shells": {"Y 4d": {"electrons_per_atom": 1.9, "centre_eV": null, "lower_mark_eV": null, "upper_mark_eV": -1.3}, "Mn 3d": {"electrons_per_atom": 5.3, "centre_eV": -3.89, "lower_mark_eV": -5.0, "upper_mark_eV": -2.0}, "S 3p": {"electrons_per_atom": 5.0, "centre_eV": -4.32, "lower_mark_eV": -5.7, "upper_mark_eV": -3.0}}, "states_at_the_fermi_level_per_eV_per_atom": 0.2, "mean_states_per_eV_per_atom_in_ranges_from_the_fermi_level": {"−1.5 to 0 eV": 0.087, "−0.3 to 0 eV": 0.18, "0 to 0.3 eV": 0.22, "0 to 1.5 eV": 0.31}, "shares_at_the_fermi_level_percent": {"Y 4d": 59, "Ca 3d": 27, "S 3p": 6, "Mn 3d": 2, "the rest": 6}, "states_at_the_fermi_level_per_eV_per_atom_of_its_element": {"Ca 3d": 0.26, "Y 4d": 0.58, "Mn 3d": 0.054, "S 3p": 0.023}}, "structure": {"cell": {"a": 7.824, "c": 19.51}, "sites": [["Ca", "9d", 0.5, 0, 0.5], ["Y", "9e", 0.5, 0, 0], ["Mn", "3a", 0, 0, 0], ["S", "6c", 0, 0, 0.252], ["S", "18h", 0.1617, 0.8383, 0.0774]], "relaxed_in": "r²SCAN", "starting_structure": "a calculated one from the Alexandria database"}, "ground_state": {"method": "r²SCAN", "program": "our DFT code", "energy_above_hull_meV_per_atom": 53, "magnetic_order": "antiferromagnetic", "kind_of_order_is_decided_in_this_method": false}, "notes_on_the_results": {"notes": ["Part of Y 4d lies far down, among the s bands, which pull its lower mark down to −13.3 eV, and can pull its centre too, which comes out at −5.25 eV, so neither is given as a value.", "Within 1.5 eV of the Fermi level the density of states, per eV and atom and averaged over about 0.1 eV, is highest (0.54) at the upper end of that range. Unaveraged, it is under 0.002, as in a gap or a very light band, from about −1.33 to −0.53 eV.", "The remaining notes are on the crystal's structure and ground state.", "The magnetic order is undecided, since the lowest states are too close to rank with confidence.", "The ground state's Fermi level lies about 0.5 eV above a gap of about 0.8 eV, with 2 electrons between them for every 30 atoms."]}, "run_times": {"this_property": ["Our DFT code, r²SCAN single point with density of states, 2 runs (30 atoms, 6×6×6 k-mesh, 10×10×10 k-mesh for the density of states, spin-polarised): 2.5 to 2.6 min each on 16 vCPUs (AMD EPYC).", "Of these, the runs added for the analysis of the shells (methods run: r²SCAN) used 40 vCPU-minutes.", "Of these, the runs added for the analysis of the Fermi level (methods run: r²SCAN) used 41 vCPU-minutes.", "A calculation may also rest on runs that weren't added for it."]}}